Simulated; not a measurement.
{"series": "Cl at the O vacancy of bixbyite In₂O₃ in a stack of amorphous Al₂O₃ on bixbyite In₂O₃(001), by its depth at interface 1, bixbyite In₂O₃(001) under amorphous Al₂O₃", "what_changes": "its depth, and with it the local bonds and strain, which differ from site to site", "about": "These values are gathered from the members' own records, and the series may have further members that aren't given here. A pair of members is compared in the methods that have both. The methods disagree on it if two put it in opposite orders, each by more than any stated margin, and it's otherwise too close to tell if one is within that margin. Signs are counted likewise. A percentage is null where the mean size is within the margin. Agreement between methods doesn't show that they're right.", "quantities": [{"quantity": "the binding energy against the free atoms or radicals, in eV, with the Fermi level at mid-gap in bixbyite In₂O₃", "methods_and_checks": ["Plane-wave PAW DFT, with waves that fade out about a cutoff of 510 eV and end at 561, the one k-point (¼, ¼, ¼) and 0.01 eV of Gaussian smearing. The meta-GGA r²SCAN and the screened hybrid HSE06 each relaxed all the atoms, at a fixed lattice. The learned potential PET-MAD proposed the forms. Each defect is in its lowest held charge, and a group such as OH is whole unless a note says otherwise. A layer's band edges are calculated apart, in the same functional on a k-mesh, and lined up by the potential at its inner atoms. They are the bulk material's, and lack a thin layer's confinement, though a monolayer's are those of the lone sheet. A crystal's have r²SCAN's shift from spin–orbit coupling, which nothing else has, and a glass's lie in the tails of its bands. Against 10 measured activation energies of H₂'s reaction with dangling bonds and of the H's loss, with zero-point terms, HSE06 was 0.35 eV off on average (16% of their size). That missed our marks, but beat predicting no change between like cases. The others' mean misses were: HISS 0.36 eV (17%), r²SCAN 0.39 eV (18%). At the Si and Ge of a channel, its barriers counted from H₂ in the gas were on average 0.33 eV too low (21%), and its energies to free an H atom 0.48 eV too high (18%). Some of the measured barriers count from H₂ dissolved in the oxide, which could move that first error by 0.1 eV (6%) either way. Those are all in Si, SiGe, SiC or SiO₂, and no other material's, passivant's or step's energy was checked. r²SCAN's anharmonic X–H stretches were on average 2.6% from 12 measured ones, some of them on free surfaces. That failed our check, as it did no better between like cases than predicting no change. Against 10 measured levels of dangling bonds at Si and SiC under SiO₂, HSE06 was 0.58 eV off on average (28% of the gap). That failed our check, as it did no better between like cases than predicting no change. On Si its +1/0 levels were on average 0.31 eV too low (28%), and its 0/−1 levels 0.13 eV too high (12%). On SiC those of a C adatom over a second-layer C, which may not be the measured centre, were 2.01 eV too high (62%). Against 46 measured levels of main-group defects in bulk crystals, placed in the middle of such stacks' channels, HSE06 gave a value for 43, and was 0.13 eV off on average (7% of the gap). That missed our marks, but beat predicting no change between like cases. Against 24 measured levels of transition metals placed likewise, HSE06 was 0.18 eV off on average (13% of the gap). That passed our check. Against 9 measured levels in insulators, which are less surely assigned, HSE06 gave a value for 7, and was 0.54 eV off on average (8% of the insulator's calculated gap), mostly too low. That missed our marks, but beat predicting no change between like cases. Against 36 measured valence offsets at insulators, HSE06 was 0.73 eV off on average (36% of their size), mostly too low. That missed our marks, but beat predicting no change between like cases. HSE06's isotropic hyperfine couplings were a median of 22% from 9 measured ones. That missed our marks, but beat predicting no change between like cases. On amorphous Al₂O₃ on bixbyite In₂O₃(001): The disorder of so small a cell leaves a built-in field of about 0.5 V/nm in the film, in HSE06, which shifts its levels with depth."], "members": [{"member": "at a depth of 0.0 Å (O172, which was bonded to two In and one Al)", "note": "At mid-gap HSE06 has the charge +2 when bare, and +1 with the passivant. With the passivant: In HSE06 these atoms have left their sites in the clean stack, by up to 2.2 Å: in charge +1, Al156. The energies and levels of such a charge include that rearrangement.", "HSE06": 3.68, "HISS": 4.04, "r²SCAN": 4.15}, {"member": "at a depth of 2.4 Å (O100, which was bonded to four In)", "note": "At mid-gap HSE06 has the charge +2 when bare, and +1 with the passivant.", "HSE06": 1.24, "HISS": 1.36, "r²SCAN": 1.87}, {"member": "at a depth of 4.7 Å (O83, which was bonded to four In)", "note": "At mid-gap HSE06 has the charge +2 when bare, and +1 with the passivant.", "HSE06": 1.33, "HISS": 1.43, "r²SCAN": 1.91}, {"member": "at a depth of 7.3 Å (O53, which was bonded to four In)", "note": "At mid-gap HSE06 has the charge +2 when bare, and +1 with the passivant.", "HSE06": 1.4, "HISS": 1.52, "r²SCAN": 1.96}], "agreement": {"margin": 0.05, "all methods": {"on_each_member's_sign": {"agree": 4, "disagree": 0}, "on_each_pair's_order": {"agree": 4, "disagree": 0, "too_close_to_tell": 2}}, "HISS against HSE06": {"on_each_member's_sign": {"agree": 4, "disagree": 0}, "on_each_pair's_order": {"agree": 6, "disagree": 0}, "mean_difference": 0.175, "mean_absolute_difference_as_percent_of_the_mean_size": 9.2, "mean_absolute_difference_in_changes_between_members_as_percent_of_their_mean_size": 10.6}, "r²SCAN against HSE06": {"on_each_member's_sign": {"agree": 4, "disagree": 0}, "on_each_pair's_order": {"agree": 4, "disagree": 0, "too_close_to_tell": 2}, "mean_difference": 0.56, "mean_absolute_difference_as_percent_of_the_mean_size": 29.3, "mean_absolute_difference_in_changes_between_members_as_percent_of_their_mean_size": 6.8}}}, {"quantity": "the energy that passivation takes up, in eV, with atoms exchanged with their elements and the Fermi level at mid-gap in bixbyite In₂O₃", "methods_and_checks": ["Plane-wave PAW DFT, with waves that fade out about a cutoff of 510 eV and end at 561, the one k-point (¼, ¼, ¼) and 0.01 eV of Gaussian smearing. The meta-GGA r²SCAN and the screened hybrid HSE06 each relaxed all the atoms, at a fixed lattice. The learned potential PET-MAD proposed the forms. Each defect is in its lowest held charge, and a group such as OH is whole unless a note says otherwise. A layer's band edges are calculated apart, in the same functional on a k-mesh, and lined up by the potential at its inner atoms. They are the bulk material's, and lack a thin layer's confinement, though a monolayer's are those of the lone sheet. A crystal's have r²SCAN's shift from spin–orbit coupling, which nothing else has, and a glass's lie in the tails of its bands. Against 10 measured activation energies of H₂'s reaction with dangling bonds and of the H's loss, with zero-point terms, HSE06 was 0.35 eV off on average (16% of their size). That missed our marks, but beat predicting no change between like cases. The others' mean misses were: HISS 0.36 eV (17%), r²SCAN 0.39 eV (18%). At the Si and Ge of a channel, its barriers counted from H₂ in the gas were on average 0.33 eV too low (21%), and its energies to free an H atom 0.48 eV too high (18%). Some of the measured barriers count from H₂ dissolved in the oxide, which could move that first error by 0.1 eV (6%) either way. Those are all in Si, SiGe, SiC or SiO₂, and no other material's, passivant's or step's energy was checked. r²SCAN's anharmonic X–H stretches were on average 2.6% from 12 measured ones, some of them on free surfaces. That failed our check, as it did no better between like cases than predicting no change. Against 10 measured levels of dangling bonds at Si and SiC under SiO₂, HSE06 was 0.58 eV off on average (28% of the gap). That failed our check, as it did no better between like cases than predicting no change. On Si its +1/0 levels were on average 0.31 eV too low (28%), and its 0/−1 levels 0.13 eV too high (12%). On SiC those of a C adatom over a second-layer C, which may not be the measured centre, were 2.01 eV too high (62%). Against 46 measured levels of main-group defects in bulk crystals, placed in the middle of such stacks' channels, HSE06 gave a value for 43, and was 0.13 eV off on average (7% of the gap). That missed our marks, but beat predicting no change between like cases. Against 24 measured levels of transition metals placed likewise, HSE06 was 0.18 eV off on average (13% of the gap). That passed our check. Against 9 measured levels in insulators, which are less surely assigned, HSE06 gave a value for 7, and was 0.54 eV off on average (8% of the insulator's calculated gap), mostly too low. That missed our marks, but beat predicting no change between like cases. Against 36 measured valence offsets at insulators, HSE06 was 0.73 eV off on average (36% of their size), mostly too low. That missed our marks, but beat predicting no change between like cases. HSE06's isotropic hyperfine couplings were a median of 22% from 9 measured ones. That missed our marks, but beat predicting no change between like cases. On amorphous Al₂O₃ on bixbyite In₂O₃(001): The disorder of so small a cell leaves a built-in field of about 0.5 V/nm in the film, in HSE06, which shifts its levels with depth."], "members": [{"member": "at a depth of 0.0 Å (O172, which was bonded to two In and one Al)", "note": "At mid-gap HSE06 has the charge +2 when bare, and +1 with the passivant. With the passivant: In HSE06 these atoms have left their sites in the clean stack, by up to 2.2 Å: in charge +1, Al156. The energies and levels of such a charge include that rearrangement."}, {"member": "at a depth of 2.4 Å (O100, which was bonded to four In)", "note": "At mid-gap HSE06 has the charge +2 when bare, and +1 with the passivant.", "HSE06": 0.06, "HISS": -0.15, "r²SCAN": -0.58}, {"member": "at a depth of 4.7 Å (O83, which was bonded to four In)", "note": "At mid-gap HSE06 has the charge +2 when bare, and +1 with the passivant.", "HSE06": -0.02, "HISS": -0.22, "r²SCAN": -0.61}, {"member": "at a depth of 7.3 Å (O53, which was bonded to four In)", "note": "At mid-gap HSE06 has the charge +2 when bare, and +1 with the passivant.", "HSE06": -0.09}]}]}